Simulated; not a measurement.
{"formula": "Bi2Se3", "space_group": "R-3m", "property": "a dopant's or impurity's charge states, levels and formation energy", "of": {"defect": "Co on Bi's site"}, "series": ["Guests on Bi's site in Bi2Se3 (R-3m)", "Co on Bi's site in different crystals"], "results": {"r²SCAN+rVV10": {"method": {"name": "r²SCAN+rVV10 supercell at one k-point, searched from several starting structures in PBEsol, corrected for its size, and set against HSE06's band edges, with the energies of the states that are stable or nearly so from a larger supercell of 95 atoms at four k-points", "program": "VASP 6.6.1 for the supercells and the alignment of the band edges, and our DFT code for the host's permittivities, gap in HSE06 and competing phases, with our own scripts for the search, the relaxations and the size correction", "known_error": "As it's run here, against 45 measured levels of 3d metals on a site (19 in Si or Ge), this method was 0.21 eV off on average, or 17% of the gap (101% at worst), and mostly too high, where guessing mid-gap is 24% off. Any that it didn't find in the gap (8) count as at its edge. That missed our pass mark, since it often mistook the change from one guest to another. As it's run here, 30 levels of 3d metals were 0.19 eV from measured ones on average, or 22% of their mean depth, and mostly too high. Any that it didn't find in the gap (1) count as at its edge. For impurities of all sorts it missed our pass mark in Ge, since it lacked over a fifth of the levels and it often mistook the change from one guest to another: 29 levels were 24% of the gap off on average, and mostly too high. The tests of the method as it's run here weren't blind: the calculation, and our rules for which values count, were refined after results on those cases had been seen, though nothing was fitted to them. With earlier builds and no larger supercell, a blind test passed our mark on 28 levels of Ti to Cu, nearly all in tetrahedral semiconductors, whose depths were 0.18 eV from measured ones on average (21% of the mean depth), though both in gaps of over 3.5 eV were 0.8 eV too high. Formation energies were checked only for 8 interstitial 3d metals in Si, and were 0.43 eV (16%) from measured ones on average, and mostly too low.", "formation_energies": "They are VASP's, all lowered by 0.03 eV, which is our DFT code's difference from it on single points at a charge of −1, each with its own elements. That is because VASP's PAW files here are lighter."}, "values": {"host_band_gap_in_HSE06_eV": 0.81, "stable_charges": [0, -1], "transition_levels": [{"charges": "0/-1", "above_valence_band_eV": 0.06, "below_conduction_band_eV": 0.75}], "formation_energy_with_fermi_level_at_valence_band_top_eV": {"+3": 1.88, "+2": 1.66, "0": 1.42, "-1": 1.48, "-2": 2.67}, "formation_energy_with_fermi_level_in_mid_gap_eV": 1.08, "growth_for_these_energies": {"favours_the_defect": "most", "chemical_potentials_from_elements_at_0_K_eV": {"Co": -0.26, "Bi": -0.43}, "in_equilibrium_with": ["solid Co₃Se₄ from the Materials Project", "solid CoSe₂ from the Materials Project"]}, "unpaired_electrons": {"0": null, "-1": 3}}, "bader_charges": {"method": "Bader's partition of r²SCAN+rVV10's density in our DFT code, on VASP's structures and spins, in units of e. They are usually much smaller than formal charges.", "by_the_cell's_charge": {"0": {"guest": 0.7, "atom_that_it_replaces": 1.11, "nearest_neighbours": [{"element": "Se", "count": 6, "mean_charge": -0.69, "in_the_perfect_crystal": -0.78}]}, "−1": {"guest": 0.82, "atom_that_it_replaces": 1.11, "nearest_neighbours": [{"element": "Se", "count": 4, "mean_charge": -0.75, "in_the_perfect_crystal": -0.72}]}}}, "second_code": {"method": "Our DFT code repeated the stable states in r²SCAN+rVV10 as single points on VASP's structures and spins, with its own PAW files and its own energies of the elements. It then searched each for a lower electronic state, with the spin free and the atoms held. The structures, the band edges, any change in a larger supercell and any hydrogen-like estimate are taken from the first calculation, so those aren't checked.", "levels_above_valence_band": {"(0/−1)": {"VASP_eV": 0.06, "dft_eV": 0.04, "difference_as_percent_of_the_gap": -2.6}}, "formation_energy_from_the_elements_in_mid_gap": {"VASP_eV": 1.29, "dft_eV": 1.25, "difference_as_percent": -2.6}, "search_by_charge": {"0": "It found no state more than 0.05 eV lower.", "−1": "It found no state more than 0.05 eV lower."}}}, "HSE06": {"method": {"name": "HSE06 supercell at one k-point, with the atoms relaxed from where r²SCAN+rVV10 left them after a search in PBEsol, and also from where the other hybrid did, and corrected for its size, with r²SCAN+rVV10's changes of energy in a larger supercell of 95 atoms at four k-points", "program": "Our DFT code, after the semilocal runs in VASP 6.6.1, with our own scripts for the search, the relaxations and the size correction", "known_error": "As it's run here, against 45 measured levels of 3d metals on a site (19 in Si or Ge), this method was 0.18 eV off on average, or 16% of the gap (101% at worst), where guessing mid-gap is 24% off. Any that it didn't find in the gap (7) count as at its edge. That missed our pass mark, since it often mistook the change from one guest to another. As it's run here, 30 levels of 3d metals were 0.18 eV from measured ones on average, or 21% of their mean depth. Any that it didn't find in the gap (5) count as at its edge. For impurities of all sorts it missed our pass mark in Ge, since it lacked over a fifth of the levels and it often mistook the change from one guest to another: 30 levels were 24% of the gap off on average, and mostly too high. The tests of the method as it's run here weren't blind: the calculation, and our rules for which values count, were refined after results on those cases had been seen, though nothing was fitted to them."}, "values": {"host_band_gap_eV": 0.84, "stable_charges": [0, -1], "further_charges_may_be_stable": true, "transition_levels": [{"charges": "0/-1", "above_valence_band_eV": null, "below_conduction_band_eV": null}]}}, "DD-RSH-CAM": {"method": {"name": "DD-RSH-CAM supercell at one k-point, with the atoms relaxed from where r²SCAN+rVV10 left them after a search in PBEsol, and also from where the other hybrid did, and corrected for its size, with r²SCAN+rVV10's changes of energy in a larger supercell of 95 atoms at four k-points", "program": "Our DFT code, after the semilocal runs in VASP 6.6.1, with our own scripts for the search, the relaxations and the size correction", "known_error": "As it's run here, against 42 measured levels of 3d metals on a site (19 in Si or Ge), this method was 0.23 eV off on average, or 19% of the gap (89% at worst), where guessing mid-gap is 24% off. Any that it didn't find in the gap (7) count as at its edge. That missed our pass mark, since it often mistook the change from one guest to another. It gave no value for 3 more. As it's run here, 27 levels of 3d metals were 0.44 eV from measured ones on average, or 51% of their mean depth. We count that as a miss. Any that it didn't find in the gap (7) count as at its edge. It gave no value for 3 more, which may be the harder ones. For impurities of all sorts it missed our pass mark in Ge, since it lacked over a fifth of the levels and it often mistook the change from one guest to another: 30 levels were 23% of the gap off on average, and mostly too high. The tests of the method as it's run here weren't blind: the calculation, and our rules for which values count, were refined after results on those cases had been seen, though nothing was fitted to them."}, "values": {"host_band_gap_eV": 0.75, "stable_charges": [0, -1], "further_charges_may_be_stable": true, "transition_levels": [{"charges": "0/-1", "above_valence_band_eV": null, "below_conduction_band_eV": null}]}}}, "formation_energy_from_the_elements_in_mid_gap": {"about": "The guest comes from its element at 0 K, and any atom that it replaces returns to its own, so no compound limits their chemical potentials. The Fermi level is in the middle of HSE06's gap, and each method has its own lowest charge there. The elements have r²SCAN's structures and magnetic orders in each method, but for weak moments and moves worth under 0.05 eV, and any change that r²SCAN found in a larger supercell is added in each. Unless it's noted otherwise, the r²SCAN and rev-vdW-DF2 values are VASP's, shifted by our DFT code's difference from it on single points in r²SCAN. The HSE06 value comes from the same code and supercells as its levels, with no dispersion forces. The rev-vdW-DF2 value comes from single points in VASP on r²SCAN's structures and spins, at each charge within 0.5 eV of the lowest in r²SCAN. HSE06's and rev-vdW-DF2's formation energies haven't been checked against measurements. The charge in mid-gap is −1 in r²SCAN+rVV10, 0 in rev-vdW-DF2.", "r²SCAN+rVV10": {"program": "VASP, shifted towards our DFT code", "charge": -1, "energy_eV": 1.25}, "HSE06": {"no_value": "It isn't settled in this method."}, "rev-vdW-DF2": {"program": "VASP, shifted towards our DFT code", "charge": 0, "energy_eV": 1.51}, "agreement": {"on_the_sign": "they agree", "spread_eV": 0.26, "spread_as_percent_of_the_mean_size": 19}}, "explaining_quantities": {"about": "These are for the first supercell, and the charges that came out stable, except those whose energy is only an estimate. Each functional relaxes from the last one's structure, and stops once it's predicted to gain under 8 meV more (16 in r²SCAN, after its first step), so distances may be a few hundredths of an Å off its own minimum, or still the last one's. One k-point can split bonds that should be equal, by as much as 6% for a soft centre in a narrow gap, and so a splitting of that size doesn't show a real distortion. A guest's move off its site may be false too. Orbitals are Kohn–Sham ones at the supercell's one k-point, which misses the band edges, and count from that functional's own valence-band top with no correction for the cell's charge, so they aren't transition levels. The nearest atoms needn't all be bonded.", "host_band_edges_on_r²SCAN+rVV10's_structure_with_the_mean_potentials_aligned": {"r²SCAN+rVV10": {"valence_band_top_eV": 0.0, "conduction_band_bottom_eV": 0.59}, "HSE06": {"valence_band_top_eV": -0.17, "conduction_band_bottom_eV": 0.64}}, "host_static_permittivity_in_r²SCAN_principal_values": [14.5, 81.7, 81.7], "r²SCAN+rVV10": {"moments_and_shares": "within VASP's atomic spheres", "nearest_atoms_of_the_replaced_atom_Å": {"Se": [2.84, 2.85, 2.86, 3.07, 3.07, 3.07]}, "by_charge": {"0": {"is_settled": false, "nearest_atoms_Å": {"Se": [2.45, 2.45, 2.46, 2.52, 2.53, 2.53]}, "guest_off_its_site_Å": 0.34, "largest_move_of_a_host_atom_Å": 0.61, "the_cell's_moment_μB": 0, "highest_filled_orbital": {"eV": -0.23, "percent_on_the_guest": 14}, "lowest_empty_orbital": {"eV": 0.87, "percent_on_the_guest": 41}}, "-1": {"nearest_atoms_Å": {"Se": [2.44, 2.44, 2.46, 2.6, 3.41, 3.42]}, "guest_off_its_site_Å": 0.39, "largest_move_of_a_host_atom_Å": 0.54, "the_cell's_moment_μB": 3, "moment_on_the_guest_μB": 2.41, "highest_filled_orbital": {"eV": -0.24, "percent_on_the_guest": 30}, "lowest_empty_orbital": {"eV": 1.04, "percent_on_the_guest": 66}}}}, "HSE06": {"moments_and_shares": "Hirshfeld's and Voronoi's, in our DFT code", "nearest_atoms_of_the_replaced_atom_Å": {"Se": [2.84, 2.84, 2.85, 3.06, 3.06, 3.07]}, "by_charge": {"-1": {"is_settled": false, "nearest_atoms_Å": {"Se": [2.5, 2.51, 2.54, 2.65, 3.42, 3.42]}, "guest_off_its_site_Å": 0.38, "largest_move_of_a_host_atom_Å": 0.44, "the_cell's_moment_μB": 3, "moment_on_the_guest_μB": 2.63, "highest_filled_orbital": {"eV": -0.31, "percent_on_the_guest": 1}, "lowest_empty_orbital": {"eV": 1.4, "percent_on_the_guest": 2}}}}, "DD-RSH-CAM": {"moments_and_shares": "Hirshfeld's and Voronoi's, in our DFT code", "nearest_atoms_of_the_replaced_atom_Å": {"Se": [2.84, 2.84, 2.85, 3.07, 3.07, 3.07]}, "by_charge": {"-1": {"is_settled": false, "nearest_atoms_Å": {"Se": [2.63, 2.64, 2.65, 2.83, 2.92, 2.93]}, "guest_off_its_site_Å": 0.09, "largest_move_of_a_host_atom_Å": 0.27, "the_cell's_moment_μB": 3, "moment_on_the_guest_μB": 2.82, "highest_filled_orbital": {"eV": -0.34, "percent_on_the_guest": 0}, "lowest_empty_orbital": {"eV": 1.31, "percent_on_the_guest": 1}}}}}, "structure": {"host": {"relaxed_in": "r²SCAN+rVV10", "relaxed_by": "our DFT code", "cell": {"a": 4.145, "c": 29.28}, "sites": [["Bi", "6c", 0, 0, 0.3994], ["Se", "3a", 0, 0, 0], ["Se", "6c", 0, 0, 0.2143]], "starting_structure": "a measured one from the Crystallography Open Database"}, "defect_in_r²SCAN+rVV10": {"supercell_vectors_Å": [[-10.362, 3.589, 0.0], [-4.145, -4.786, -9.76], [-6.217, -5.982, 9.76]], "the_16_nearest_atoms_from_the_guest_by_charge_Å": {"0, not settled": [["Se", -0.01, 1.92, 1.52], ["Se", -1.66, -0.96, 1.53], ["Se", 1.66, -0.97, 1.53], ["Se", -1.8, 1.04, -1.43], ["Se", 1.8, 1.05, -1.42], ["Se", 0.01, -2.09, -1.42], ["Bi", 2.03, 3.5, 0.32], ["Bi", -2.06, 3.49, 0.32], ["Bi", 4.06, -0.01, 0.32], ["Bi", -2.03, -3.53, 0.34], ["Bi", -4.07, 0.01, 0.34], ["Bi", 2.05, -3.53, 0.33], ["Bi", 2.05, -1.22, -3.49], ["Bi", -2.08, -1.2, -3.51], ["Bi", 0.0, 2.39, -3.53], ["Se", -0.02, 4.78, -1.61]], "-1": [["Se", 1.69, -1.27, 1.21], ["Se", -0.24, 2.11, 1.2], ["Se", -1.96, -1.13, 0.96], ["Se", 1.49, 0.86, -1.95], ["Se", -2.35, 1.08, -2.23], ["Se", -0.26, -2.59, -2.22], ["Bi", 1.79, 3.39, -0.25], ["Bi", 3.84, -0.15, -0.24], ["Bi", -2.3, 3.39, -0.26], ["Bi", 1.82, -3.69, -0.25], ["Bi", -2.25, -3.65, -0.28], ["Bi", -4.31, -0.12, -0.28], ["Se", 1.79, 1.03, 4.1], ["Bi", 1.8, -1.34, -4.09], ["Se", 3.88, 2.25, 1.31], ["Bi", -0.27, 2.24, -4.1]]}}}, "notes": {"on all the methods": ["Charges from +4 to −2 were calculated, in a supercell of 50 atoms whose images lie 11.0 Å apart. There, at one mean-value k-point, away from Γ, VASP relaxed 126 defect structures with PBEsol, and then, with r²SCAN+rVV10, the best at each charge that the defect held. A relaxation stops, often at its first step in the second functional, once it is predicted to gain under 4 meV more in the first or 8 meV in the second (16 after its first step), and that gain is counted. One that runs out of steps may have up to 50 meV left. The size correction (after Kumagai and Oba) uses a static permittivity of 15 to 82 by axis. Of the structures in PBEsol, 64 began from random distortions, at charges of +3, +2, +1, 0, −1 and −2, and ten of these came to no usable end. Where PBEsol left other forms near the best there, the lowest few were relaxed in r²SCAN+rVV10 too. Last, three in PBEsol began from the best structure of a nearby charge. That stage, with its finds carried to nearby charges, lowered the first supercell's own state by 0.06 eV at −1.", "An electron that might trap itself beside it wasn't sought.", "Only the nearest neighbours are listed, so longer bonds may be left out.", "Every value leaves out spin–orbit coupling, which in r²SCAN+rVV10 narrows the host's gap by 0.55 eV (91%).", "The host was relaxed with its symmetry kept. On a coarser k-mesh that both codes took, VASP's gap with the supercell's PAW files differs from our DFT code's in HSE06 by +0.001 eV (+0.1%), and in DD-RSH-CAM by +0.022 eV (+3.0%).", "DD-RSH-CAM's share of exact exchange comes from the electronic permittivity in r²SCAN, and wasn't made self-consistent. Fitted to the screening in the random-phase approximation on r²SCAN's bands, its inverse range is 1.19 Å⁻¹.", "Spin–orbit coupling closes the host's gap in r²SCAN, or nearly does, and may invert its bands, so that gap's change may understate how far the edges move.", "The search can still miss a lower structure. In 91 settled defects of a random sample, twelve further random starting structures at each charge that they held lowered the least energy at some Fermi level by over 0.1 eV in 11, in r²SCAN's first supercell. The median of those falls was 0.4 eV (17% of the gap), and the largest 1.9 eV. Counting unstable charges too, 27 of 424 states fell by over 0.1 eV. This record's values include no such further random structures.", "At a charge of −1, the stage with random starts replaced the search's earlier state, for a gain of under 0.5 eV. That earlier state didn't go on to any larger supercell or hybrid, where it could be the lower. ", "To scale any error here, 0.1 eV is 12% of this crystal's gap in HSE06. The tests and other runs of ours that the methods' notes cite mostly used earlier builds of the programs."], "on r²SCAN+rVV10": ["Aligned by the mean electrostatic potential, HSE06's valence-band top lies 0.17 eV below r²SCAN+rVV10's, and its conduction-band bottom 0.05 eV above r²SCAN+rVV10's, whose gap is 0.59 eV with the supercell's settings. Unless it is said below, a deep level stays put while those edges move, so its depth changes by that edge's shift.", "With r²SCAN+rVV10, VASP also relaxed the states that are stable or nearly so in a larger supercell, of 95 atoms whose images lie 14.3 Å apart, and corrected them likewise. That changed their energies by +0.47 eV at +3, +0.33 eV at +2, +0.24 eV at +1, +0.12 eV at 0 and +0.11 eV at −1. In that cell they and the perfect crystal were last relaxed with four k-points in place of one, which by itself changed their energies by up to 0.19 eV, except that a state with a trapped or a widely spread carrier kept one, and takes that change from a state without it. The results include those changes, while the structures are the first cell's. Any other charge takes the change of the nearest one that was repeated. Counting from the valence-band top, the first cell alone gave (0/−1) at 0.07 eV. A still larger cell might move the formation energy by up to as much again, either way.", "Where one more hole or electron leaves the structure and the other spins much as they were, the number of such carriers that are taken to move with their band edge grows by at most one, and beyond the stable charges it doesn't fall. ", "No positive state was found to be stable in the gap (though the crossing (+2/0) lies only 0.12 eV inside the valence band).", "At a charge of 0, it has 6 Se at 2.45 to 2.53 Å, where Bi had 6 Se at 2.85 to 3.08 Å, and lies 0.3 Å off the site. At a charge of −1, with three unpaired electrons and 88% of the atoms' spin on one Co, it has 4 Se at 2.44 to 2.60 Å, where Bi had 6 Se at 2.85 to 3.08 Å (of which 2 Se are now 3.42 Å away), and lies 0.4 Å off the site.", "At a charge of +2 it or the atoms near it can rearrange, but the best such structure that was found misses being stable by 0.23 eV where it comes nearest: it has 6 Se at 2.40 to 2.58 Å, where Bi had 6 Se at 2.85 to 3.08 Å, and lies 0.4 Å off the site, and 2 Se atoms have moved 0.9 to 1.0 Å towards the defect's site, and two Se have formed a bond of 2.34 Å.", "Where Co has a partly filled d or f shell, its levels are less sure, since r²SCAN misplaces such a shell. The spin isn't settled, since in the first supercell, with two unpaired electrons the charge of 0 lies only about 0.13 eV higher than with none.", "These numbers aren't settled, and are only for information. With the Fermi level at the valence-band top, the formation energy came out at 1.74 eV at a charge of +1.", "At a charge of +4, where it isn't stable, the last carriers may be the band's own, which only so small a cell holds near the defect.", "The chemical potentials rest on energies at 0 K in r²SCAN+rVV10, by our DFT code, of the elements, the host and any competing phases, each relaxed within its symmetry and searched for lower magnetic states in small cells. Those phases were picked from lists of known and predicted crystals by earlier calculations and learned potentials' estimates, so one may have been missed. Unmeasured cells that seem to be only the host with a little of the guest weren't counted."], "on HSE06": ["Our DFT code then relaxed the perfect cell and 14 of the defect's structures in HSE06, on the same lattice but without dispersion forces. The perfect cell's atoms moved by up to 0.03 Å, which gained 0.04 eV, and the defect's structures were given the same moves beforehand. The valence-band top and the gap of 0.84 eV are HSE06's by our DFT code for the crystal's own cell, whose atoms were relaxed likewise, but on a k-mesh and with its symmetry kept. That widened the gap by 0.03 eV.", "At each structure's end our DFT code searched for a lower electronic state, with the net spin free. The atoms were held in that search, so it can miss a state that is lower only once they have moved. At a charge of +3 the state that counts is that search's, with one unpaired electron, and lies 0.36 eV below the state with one unpaired electron from which the search began, which is part of its gain on relaxing. At a charge of +1 the state that counts is that search's, with one unpaired electron, and lies 0.22 eV below the state with one unpaired electron from which the search began, which is part of its gain on relaxing.", "At a charge of −1 the defect was also relaxed from the structure and spin that it has in DD-RSH-CAM, which gave no clearly lower state that it holds tightly.", "With r²SCAN+rVV10, VASP also relaxed the states that are stable or nearly so in a larger supercell, of 95 atoms whose images lie 14.3 Å apart, and corrected them likewise. That changed their energies by +0.47 eV at +3, +0.33 eV at +2, +0.24 eV at +1, +0.12 eV at 0 and +0.11 eV at −1. In that cell they and the perfect crystal were last relaxed with four k-points in place of one, which by itself changed their energies by up to 0.19 eV, except that a state with a trapped or a widely spread carrier kept one, and takes that change from a state without it. HSE06 wasn't run in that cell, and its energies at those charges are given the same changes. Any other charge takes the change of the nearest one that was repeated.", "As the Fermi level rises through the gap, the defect's charge goes from 0 to −1. (0/−1) isn't settled: at a charge of 0, a further hole may well be held like the one before it, but this method can't show by how much. It isn't known whether the defect can turn positive.", "Counting from the valence-band top, the study from r²SCAN+rVV10's energies, in HSE06's gap of 0.81 eV on r²SCAN's structure, has (0/−1) at 0.06 eV.", "At a charge of −1, with three unpaired electrons and 88% of the atoms' spin on one Co, it has 4 Se at 2.50 to 2.65 Å, where Bi had 6 Se at 2.84 to 3.07 Å (of which 2 Se are now 3.42 Å away), and lies 0.4 Å off the site.", "At a charge of +2 it can rearrange, but the best such structure that was found misses being stable by 0.54 eV where it comes nearest: it has 6 Se at 2.39 to 2.57 Å, where Bi had 6 Se at 2.84 to 3.07 Å, and lies 0.5 Å off the site, and 2 Se atoms have moved 0.9 to 1.0 Å towards the defect's site, and two Se have formed a bond of 2.32 Å.", "The defect's own relaxation in HSE06 gained 0.66 eV at +4, 0.43 eV at +3, 0.02 eV at +2, 0.24 eV at +1, 0.04 eV at 0, 0.08 eV at −1 and 0.06 eV at −2.", "Where Co has a partly filled d or f shell, its levels are less sure, since its starting structures and spins come from semilocal functionals, and a hybrid too can misplace such a shell.", "These further numbers aren't settled. Another state at a charge of 0 isn't counted, since some of the charge is in a band. If it is counted, then by HSE06's own states, at +4, +3, +2, +1, 0, −1 and −2, (0/−1) lies 0.21 eV inside the valence band. The energy of so spread a hole depends on the cell. At its one k-point, the perfect crystal's highest filled level lies 0.32 eV below the valence-band top, and the hole gains up to 0.09 eV by exchange with itself."], "on DD-RSH-CAM": ["Our DFT code then relaxed the perfect cell and 15 of the defect's structures in DD-RSH-CAM, on the same lattice but without dispersion forces. The perfect cell's atoms moved by up to 0.01 Å, which gained 0.01 eV, and the defect's structures were given the same moves beforehand. The valence-band top and the gap of 0.75 eV are DD-RSH-CAM's by our DFT code for the crystal's own cell, whose atoms were relaxed likewise, but on a k-mesh and with its symmetry kept. That widened the gap by 0.02 eV. DD-RSH-CAM's share of exact exchange falls from 100% at short range to 6% at long range, which is the inverse of the crystal's electronic permittivity, and is half way between at 0.4 Å.", "At each structure's end our DFT code searched for a lower electronic state, with the net spin free. The atoms were held in that search, so it can miss a state that is lower only once they have moved. At a charge of +2 the state that counts is that search's, with two unpaired electrons, and lies 2.28 eV below the state with no net spin from which the search began, which is part of its gain on relaxing. At a charge of 0 it found a state 1.56 eV lower, with a net moment of 4.0 μB, which isn't counted, since a carrier is in a band or a wide orbital there, which gains too much by exchange with itself in so small a cell. At a charge of −2 it found a state 1.01 eV lower, with a net moment of 2.0 μB, which isn't counted, since a carrier is in a band or a wide orbital there, which gains too much by exchange with itself in so small a cell.", "At a charge of 0 the defect was also relaxed from the structure and spin that it has in HSE06, which gave no clearly lower state that it holds tightly. At a charge of −1 the defect was also relaxed from the structure and spin that it has in HSE06, which gave no clearly lower state that it holds tightly.", "With r²SCAN+rVV10, VASP also relaxed the states that are stable or nearly so in a larger supercell, of 95 atoms whose images lie 14.3 Å apart, and corrected them likewise. That changed their energies by +0.47 eV at +3, +0.33 eV at +2, +0.24 eV at +1, +0.12 eV at 0 and +0.11 eV at −1. In that cell they and the perfect crystal were last relaxed with four k-points in place of one, which by itself changed their energies by up to 0.19 eV, except that a state with a trapped or a widely spread carrier kept one, and takes that change from a state without it. DD-RSH-CAM wasn't run in that cell, and its energies at those charges are given the same changes. Any other charge takes the change of the nearest one that was repeated.", "As the Fermi level rises through the gap, the defect's charge goes from 0 to −1. (0/−1) isn't settled: at a charge of 0, a further hole may well be held like the one before it, but this method can't show by how much. It isn't known whether the defect can turn positive.", "Counting from the valence-band top, the study from r²SCAN+rVV10's energies, in HSE06's gap of 0.8 eV, has (0/−1) at 0.06 eV. That puts (0/−1) 0.75 eV below HSE06's conduction-band bottom.", "At a charge of −1, with three unpaired electrons and 94% of the atoms' spin on one Co, it has 6 Se at 2.63 to 2.93 Å, where Bi had 6 Se at 2.85 to 3.08 Å.", "In DD-RSH-CAM some of the charge is in a band at a charge of +4, +3 and +1, so those are left out.", "The defect's own relaxation in DD-RSH-CAM gained 2.30 eV at +2, 0.03 eV at 0, 0.27 eV at −1 and 0.11 eV at −2.", "Where Co has a partly filled d or f shell, its levels are less sure, since its starting structures and spins come from semilocal functionals, and a hybrid too can misplace such a shell.", "These further numbers aren't settled. Another state at a charge of 0 isn't counted, since some of the charge is in a band. If it is counted, then by DD-RSH-CAM's own states, at +4, +3, +2, +1, 0, −1 and −2, (0/−1) lies 0.22 eV inside the valence band. The energy of so spread a hole depends on the cell. At its one k-point, the perfect crystal's highest filled level lies 0.35 eV below the valence-band top, and the hole gains up to 0.11 eV by exchange with itself."]}, "run_times": ["HSE06 single point, with a search for lower states, in our DFT code (50 atoms): 582 s on 8 vCPUs (Intel Xeon).", "HSE06 relaxation, with a search for lower states, in our DFT code, 16 runs (50 atoms): 364 to 8,754 s each on 8 vCPUs (AMD EPYC, Intel Xeon).", "HSE06 band edges of the host in our DFT code, 2 runs (5 atoms): 9 to 12 s each on 16 vCPUs (AMD EPYC).", "HSE06 relaxation of the host's own cell in our DFT code (5 atoms): 45 s on 8 vCPUs (Intel Xeon).", "DD-RSH-CAM single point, with a search for lower states, in our DFT code (50 atoms): 418 s on 8 vCPUs (AMD EPYC).", "DD-RSH-CAM relaxation, with a search for lower states, in our DFT code, 16 runs (50 atoms): 324 to 15,580 s each on 8 vCPUs (AMD EPYC, Intel Xeon).", "DD-RSH-CAM band edges of the host in our DFT code, 2 runs (5 atoms): 12 to 19 s each on 16 vCPUs (AMD EPYC).", "DD-RSH-CAM relaxation of the host's own cell in our DFT code (5 atoms): 32 s on 8 vCPUs (AMD EPYC).", "HSE06 single point of a reference in our DFT code, 2 runs (2 atoms): 22 to 239 s each on 8 vCPUs (AMD EPYC).", "r²SCAN+rVV10 single point, with a search for lower states, in our DFT code, 3 runs (50 atoms): 151 to 615 s each on 8 vCPUs (AMD EPYC, Intel Xeon).", "r²SCAN+rVV10 single point of a reference in our DFT code, 2 runs (2 atoms): 4 to 22 s each on 8 vCPUs (AMD EPYC)."]}